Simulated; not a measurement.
{"formula": "Sc2Pd3Si", "space_group": "P6_3/mmc", "property": "relaxed structure and formation energy", "method": {"name": "r²SCAN", "program": "dft", "known_error": "On alloys and other crystals with few anions or none in our tests, it missed measured formation enthalpies by 0.05 eV per atom and volumes by 1.5% on average. Its competing phases and elements may have used any of our builds. Put on one zero, their energies agreed within 0.13 meV per atom in nine of ten, but about one magnetic run in fifty ended in another state."}, "notes": ["A learned potential took the relaxation's first steps, and DFT finished it. No distortion of lower symmetry was looked for, except any that an order of spins or orbitals brings, so the crystal may be unstable against one.", "The hull is built from a list of measured and predicted phases of these elements, in the same method. Most of those were relaxed by a learned potential and then loosely by DFT, which in a few left the potential's cell as it was.", "In our tests the cohesive energies of 22 transition metals missed by 0.4 eV per atom on average, and a compound carries its elements' errors in proportion.", "The states at the Fermi level are averaged over about 0.1 eV.", "The formation energy is relative to hcp Sc (ferromagnetic in r²SCAN, unlike the real metal; the moments lower that metal by about 40 meV per Sc atom), fcc Pd (ferromagnetic in r²SCAN, unlike the real metal; the moments lower that metal by about 10 meV per Pd atom) and diamond Si.", "Our list of phases has no other structure of this formula, so none was compared."], "structure": {"cell": {"a": 5.348, "c": 7.96}, "sites": [["Sc", "4f", "1/3", "2/3", 0.0552], ["Pd", "6h", 0.8324, 0.6648, 0.25], ["Si", "2a", 0, 0, 0]], "relaxed_in": "r²SCAN", "before_relaxation": {"source": "a calculated one from the Alexandria database", "space_group": "P6_3/mmc", "cell": {"a": 5.379, "c": 8.035}, "sites": [["Sc", "4f", "1/3", "2/3", 0.0547], ["Pd", "6h", 0.8323, 0.6646, 0.25], ["Si", "2a", 0, 0, 0]]}}, "values": {"formation_energy_eV_per_atom": -0.879, "energy_above_hull_meV_per_atom": 80, "cohesive_energy_eV_per_atom": 5.05, "band_gap_eV": 0.0, "states_at_fermi_level_per_eV_per_atom": 0.47, "unenhanced_sommerfeld_coefficient_mJ_per_K2_per_mol_of_atoms": 1.11, "density_g_per_cm3": 7.37, "volume_Å3_per_atom": 16.43, "magnetic_order": "none", "dimensions_of_bonding": 3, "is_polar": false, "nearest_neighbours_Å": {"Pd–Si": 2.52, "Sc–Pd": 2.87}, "neighbours": {"Sc": "9 Pd (3 at 2.87 and 6 at 3.09 Å), 4 Sc (1 at 3.10 and 3 at 3.21 Å) and 3 Si at 3.12 Å", "Pd": "2 Si at 2.52 Å, 4 Pd (2 at 2.66 and 2 at 2.69 Å) and 6 Sc (2 at 2.87 and 4 at 3.09 Å) [icosahedron]", "Si": "6 Pd at 2.52 Å and 6 Sc at 3.12 Å [icosahedron]"}, "shortest_distances_of_other_pairs_Å": {"Si–Si": 3.98}, "lowest_mixture_of_other_formulas": [{"formula": "ScPdSi", "space_group": "Pmmn", "share_of_atoms": 0.5, "formation_energy_eV_per_atom": -1.01, "structure_is_by_analogy": true}, {"formula": "Sc3Pd5", "space_group": "Cmcm", "share_of_atoms": 0.267, "formation_energy_eV_per_atom": -0.917, "structure_is_from": "OQMD"}, {"formula": "Sc2Pd5", "space_group": "Pnma", "share_of_atoms": 0.233, "formation_energy_eV_per_atom": -0.899, "structure_is_by_analogy": true}], "energy_above_that_mixture_meV_per_atom": 80}, "notes_on_the_results": {"notes": ["No lower state came from starting with parallel or opposed spins."]}, "run_times": {"relaxation_and_ground_state": ["The learned potential PET-MAD, first guess at the structure, which DFT may not use (12 atoms): 10 s on 4 vCPUs (Intel Xeon).", "r²SCAN single point, 10 runs (12 atoms): from 9 s to 37 s (both of those: 245 k-points, spin-polarised, light settings) on 4 vCPUs (Intel Xeon), summing to 3.4 min.", "r²SCAN single point, 2 runs (24 atoms, 120 k-points, spin-polarised, light settings): 16 to 33 s each on 16 vCPUs.", "r²SCAN relaxation, 2 runs (12 atoms): 6 s (245 k-points, 5 steps) and 8 s (567 k-points, 4 steps) on 16 vCPUs (AMD EPYC).", "r²SCAN single point with band energies (12 atoms, 320 k-points, bands at 109 k-points): 18 s on 16 vCPUs (Intel Xeon).", "Together these used 36 vCPU-minutes."]}}